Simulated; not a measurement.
{"formula": "CuWO4", "space_group": "P-1", "property": "the band gap in LAK, TASK, mTASK or HLE17, semilocal stand-ins for a hybrid", "method": {"name": "a meta-GGA made for gaps, starting from the crystal as relaxed in r²SCAN", "program": "VASP 6.6.1", "settings": {"functional": "HLE17"}, "run_in": "HLE17", "in_general": "Each meta-GGA is self-consistent on the ground state's structure and magnetic order, without spin–orbit coupling. Against measured gaps, our mean signed errors for s–p semiconductors and for insulators over 4.5 eV were: TASK +0.1 and −0.5 eV, mTASK +0.4 and +0.5, LAK −0.2 and −2.4, HLE17 −0.3 and −1.7, and r²SCAN −0.6 and −2.5. All were low for oxides with empty d shells, and TASK averaged −0.7 in oxides and fluorides. VASP gives the levels, and our own scripts find the band edges. Any check in GPAW calls Libxc through a wrapper of our own for LAK and HLE17, and makes some of its PAW files afresh.", "caveats": ["HLE17's authors scaled its exchange and correlation empirically, partly to match semiconductors' measured band gaps, and this crystal may have been among those used."]}, "structure": {"cell": {"a": 4.72, "b": 4.874, "c": 5.874, "alpha": 87.78, "beta": 82.03, "gamma": 86.96}, "sites": [["Cu", "2i", 0.0065, 0.2476, 0.3447], ["W", "2i", 0.4779, 0.2551, 0.8279], ["O", "2i", 0.2348, 0.9036, 0.3806], ["O", "2i", 0.2491, 0.4297, 0.649], ["O", "2i", 0.2832, 0.9485, 0.911], ["O", "2i", 0.2858, 0.4289, 0.1206]], "relaxed_in": "r²SCAN", "starting_structure": "a measured one from the Crystallography Open Database"}, "values": {"band_gap_in_HLE17_in_eV": 1.12, "excess_of_the_least_direct_gap_over_the_band_gap_in_HLE17_in_eV": 0.05}, "notes_on_the_results": {"notes": ["Band gap in HLE17, by VASP, on the structure and in the magnetic order that r²SCAN gave: 1.12 eV, indirect. The least direct gap is 1.17 eV. That is in the zone of the magnetic cell, which is twice as large as the crystal's primitive cell and folds its bands.", "Band gap in r²SCAN itself, by our DFT code in the ground state: 1.28 eV, indirect.", "Moments within atomic spheres in HLE17: Cu 0.64 μB (r²SCAN has 0.68)."]}, "run_times": {"this_calculation": ["VASP, HLE17 ground state and band-edge search, including its r²SCAN start (24 atoms, 36 k-points, spin-polarised): 67 min on 16 vCPUs (Intel Xeon)."]}}